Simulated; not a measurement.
{"series": "Core levels of the products of the adsorption of the compounds MF6 on bare CoSi₂(111), ending in a Si–Co–Si trilayer", "what_changes": "the central atom M", "about": "These values are gathered from the members' own records, and the series may have further members that aren't given here. A pair of members is compared in the methods that have both. The methods disagree on it if two put it in opposite orders, each by more than any stated margin, and it's otherwise too close to tell if one is within that margin. Signs are counted likewise. A percentage is null where the mean size is within the margin. Agreement between methods doesn't show that they're right.", "quantities": [{"quantity": "shift of the named atom's line from the free molecule's, in eV", "methods_and_checks": ["Plane-wave PAW DFT in VASP 6.6.1, as the difference of total energies with and without a core hole, corrected on a surface for the hole's periodic images. Each functional takes the same structure, which r²SCAN+rVV10 in our DFT code relaxed, mostly from a learned potential's proposal. Each element's binding energies are tied to one measured line, so the functionals' agreement on their size shows little, and it's their changes between members that test them. The runs have a frozen core, and on our test molecules r²SCAN's 2p shifts of Al, Si, P and S were on average 6 to 7% larger than all-electron PySCF's, by up to 0.6 eV, and some metals' were off by as large a share or more. A small shift whose initial- and final-state parts nearly cancel can be off by a larger one. A member with unlike atoms of an element gives the sort that its note names. Unless the quantity names an element, that atom can be of another element from one member to the next, as the one that binds comes first. Outside metals each face has its own zero, its vacuum level, so a change of binding energy between faces includes that of their potentials, and spectra wouldn't show it as it stands. Members can differ in their site and coverage, and their own records have the known errors."], "members": [{"member": "SF6", "note": "2p3/2 of S in F3S, bonded to 3 F, and to Co of the surface; counted from free SF6's S bonded to 6 F; its sort is unchecked against measurements", "r²SCAN": -7.28, "RPBE": -7.18, "PBEsol": -7.06}, {"member": "MoF6", "note": "3d5/2 of Mo in F4Mo, bonded to 4 F, and to Co of the surface; counted from free MoF6's Mo bonded to 6 F; its sort is unchecked against measurements", "r²SCAN": -8.39, "RPBE": -8.02, "PBEsol": -7.88}, {"member": "WF6", "note": "4f7/2 of W in F5W, bonded to 5 F, and to Co of the surface; counted from free WF6's W bonded to 6 F; its sort is unchecked against measurements", "r²SCAN": -6.81, "RPBE": -6.47, "PBEsol": -6.34}], "agreement": {"margin": 0.1, "all methods": {"on_each_member's_sign": {"agree": 3, "disagree": 0}, "on_each_pair's_order": {"agree": 3, "disagree": 0}}, "RPBE against r²SCAN": {"on_each_member's_sign": {"agree": 3, "disagree": 0}, "on_each_pair's_order": {"agree": 3, "disagree": 0}, "mean_difference": 0.27, "mean_absolute_difference_as_percent_of_the_mean_size": 3.6, "mean_absolute_difference_in_changes_between_members_as_percent_of_their_mean_size": 17.1}, "PBEsol against r²SCAN": {"on_each_member's_sign": {"agree": 3, "disagree": 0}, "on_each_pair's_order": {"agree": 3, "disagree": 0}, "mean_difference": 0.4, "mean_absolute_difference_as_percent_of_the_mean_size": 5.3, "mean_absolute_difference_in_changes_between_members_as_percent_of_their_mean_size": 18.4}}}, {"quantity": "F 1s binding energy from the Fermi level, in eV", "methods_and_checks": ["Plane-wave PAW DFT in VASP 6.6.1, as the difference of total energies with and without a core hole, corrected on a surface for the hole's periodic images. Each functional takes the same structure, which r²SCAN+rVV10 in our DFT code relaxed, mostly from a learned potential's proposal. Each element's binding energies are tied to one measured line, so the functionals' agreement on their size shows little, and it's their changes between members that test them. The runs have a frozen core, and on our test molecules r²SCAN's 2p shifts of Al, Si, P and S were on average 6 to 7% larger than all-electron PySCF's, by up to 0.6 eV, and some metals' were off by as large a share or more. A small shift whose initial- and final-state parts nearly cancel can be off by a larger one. A member with unlike atoms of an element gives the sort that its note names. Unless the quantity names an element, that atom can be of another element from one member to the next, as the one that binds comes first. Outside metals each face has its own zero, its vacuum level, so a change of binding energy between faces includes that of their potentials, and spectra wouldn't show it as it stands. Members can differ in their site and coverage, and their own records have the known errors."], "members": [{"member": "SF6", "note": "1s of F, bonded to Si of the surface; its sort is unchecked against measurements", "r²SCAN": 684.74, "RPBE": 684.7, "PBEsol": 684.79}, {"member": "MoF6", "note": "1s of F, bonded to Si of the surface; its sort is unchecked against measurements", "r²SCAN": 684.68, "RPBE": 684.67, "PBEsol": 684.73}, {"member": "WF6", "note": "1s of F, bonded to Si of the surface; its sort is unchecked against measurements", "r²SCAN": 684.5, "RPBE": 684.47, "PBEsol": 684.56}], "agreement": {"margin": 0.1, "all methods": {"on_each_member's_sign": {"agree": 3, "disagree": 0}, "on_each_pair's_order": {"agree": 2, "disagree": 0, "too_close_to_tell": 1}}, "RPBE against r²SCAN": {"on_each_member's_sign": {"agree": 3, "disagree": 0}, "on_each_pair's_order": {"agree": 2, "disagree": 0, "too_close_to_tell": 1}, "mean_difference": -0.0267, "mean_absolute_difference_as_percent_of_the_mean_size": 0.0, "mean_absolute_difference_in_changes_between_members_as_percent_of_their_mean_size": 12.5}, "PBEsol against r²SCAN": {"on_each_member's_sign": {"agree": 3, "disagree": 0}, "on_each_pair's_order": {"agree": 2, "disagree": 0, "too_close_to_tell": 1}, "mean_difference": 0.0533, "mean_absolute_difference_as_percent_of_the_mean_size": 0.0, "mean_absolute_difference_in_changes_between_members_as_percent_of_their_mean_size": 4.2}}}, {"quantity": "shift from the substrate's own line, of a surface atom that the species has changed, in eV", "methods_and_checks": ["Plane-wave PAW DFT in VASP 6.6.1, as the difference of total energies with and without a core hole, corrected on a surface for the hole's periodic images. Each functional takes the same structure, which r²SCAN+rVV10 in our DFT code relaxed, mostly from a learned potential's proposal. Each element's binding energies are tied to one measured line, so the functionals' agreement on their size shows little, and it's their changes between members that test them. The runs have a frozen core, and on our test molecules r²SCAN's 2p shifts of Al, Si, P and S were on average 6 to 7% larger than all-electron PySCF's, by up to 0.6 eV, and some metals' were off by as large a share or more. A small shift whose initial- and final-state parts nearly cancel can be off by a larger one. A member with unlike atoms of an element gives the sort that its note names. Unless the quantity names an element, that atom can be of another element from one member to the next, as the one that binds comes first. Outside metals each face has its own zero, its vacuum level, so a change of binding energy between faces includes that of their potentials, and spectra wouldn't show it as it stands. Members can differ in their site and coverage, and their own records have the known errors."], "members": [{"member": "SF6", "note": "2p3/2 of surface Co bonded to 6 Si, and to S of the species; its sort is unchecked against measurements", "r²SCAN": 0.87, "RPBE": 0.79, "PBEsol": 0.78}, {"member": "MoF6", "note": "2p3/2 of surface Si bonded to 3 Co and 3 Si, and to F of the species; its sort is unchecked against measurements", "r²SCAN": 1.09, "RPBE": 0.98, "PBEsol": 0.96}, {"member": "WF6", "note": "2p3/2 of surface Co bonded to 7 Si, and to W of the species; its sort is unchecked against measurements", "r²SCAN": 0.76, "RPBE": 0.69, "PBEsol": 0.68}], "agreement": {"margin": 0.1, "all methods": {"on_each_member's_sign": {"agree": 3, "disagree": 0}, "on_each_pair's_order": {"agree": 2, "disagree": 0, "too_close_to_tell": 1}}, "RPBE against r²SCAN": {"on_each_member's_sign": {"agree": 3, "disagree": 0}, "on_each_pair's_order": {"agree": 2, "disagree": 0, "too_close_to_tell": 1}, "mean_difference": -0.0867, "mean_absolute_difference_as_percent_of_the_mean_size": 9.6, "mean_absolute_difference_in_changes_between_members_as_percent_of_their_mean_size": 12.1}, "PBEsol against r²SCAN": {"on_each_member's_sign": {"agree": 3, "disagree": 0}, "on_each_pair's_order": {"agree": 2, "disagree": 0, "too_close_to_tell": 1}, "mean_difference": -0.1, "mean_absolute_difference_as_percent_of_the_mean_size": 11.0, "mean_absolute_difference_in_changes_between_members_as_percent_of_their_mean_size": 15.2}}}]}